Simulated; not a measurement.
{"formula": "BaSi2O5", "space_group": "Pnma", "property": "the electronic and static permittivities, Born charges and optical vibrations at Γ", "method": {"name": "the dielectric response, starting from the crystal as relaxed in r²SCAN0", "program": "our DFT code", "run_in": "r²SCAN0", "as_run": ["Our DFT code calculated the response to a field and the vibrations at Γ by perturbation theory in r²SCAN0, for the relaxed crystal. The force constants come from a coarser k-mesh than usual, and are corrected by the change that r²SCAN shows between the two."], "by_quantity": ["birefringence: r²SCAN0, of the electrons alone, at long wavelengths; in size", "refractive index: r²SCAN0, of the electrons alone, at long wavelengths"], "in_general": "Perturbation theory gives the electronic permittivity and, except in most magnets, the Born charges. Where it can't take the ground state's functional, another stands in. Harmonic vibrations give the ions' part. Against measurements, r²SCAN's electronic permittivity was typically 5% off (HSE06's 2%), at worst 31% high or 66% low, and the top frequency 3%. Across 120 crystals, r²SCAN's static permittivity was typically 4% off below 20, and 21% above. Our DFT code gives the electrons' response and force constants. A repeat uses VASP. Our own scripts take slopes where runs give only forces or Berry phases, impose symmetry and sum rules, find the modes, and apply Gonze and Lee's formulas."}, "notes": ["Our DFT code calculated the response to a field and the vibrations at Γ by perturbation theory in r²SCAN0, for the relaxed crystal. The force constants come from a coarser k-mesh than usual, and are corrected by the change that r²SCAN shows between the two."], "values": {"electronic_permittivity": 2.49, "static_permittivity": 7.4, "refractive_index": 1.579, "birefringence": 0.024, "lowest_optical_vibration_at_Γ_in_cm⁻¹": 54, "highest_vibration_at_Γ_without_the_longitudinal_shift_in_cm⁻¹": 1211, "highest_vibration_at_Γ_with_the_longitudinal_shift_in_cm⁻¹": 1212}, "structure": {"cell": {"a": 13.507, "b": 7.668, "c": 4.62}, "sites": [["Ba", "4c", 0.0438, 0.25, 0.2158], ["Si", "8d", 0.1836, 0.548, 0.6391], ["O", "4c", 0.3381, 0.25, 0.0499], ["O", "8d", 0.0869, 0.0376, 0.762], ["O", "8d", 0.2191, 0.0525, 0.3469]], "relaxed_in": "r²SCAN0", "starting_structure": "a measured one from the Crystallography Open Database"}, "notes_on_the_results": {"notes": ["Electronic permittivity ε∞, with the ions held: 2.53 along a, 2.50 along b and 2.45 along c, with a mean of 2.49. Well below the gap and above the vibrations, the mean gives a refractive index of 1.579, and the birefringence is 0.024.", "Born charges in e, as means over directions: Ba +2.60, Si +3.15, O1 −1.80 (principal values −2.91, −1.38 and −1.11), O2 −1.76 (principal values −2.12, −1.68 and −1.49), O3 −1.79 (principal values −2.75, −1.54 and −1.06).", "Static permittivity, with the ions free and the cell held: 6.15 along a, 7.86 along b and 8.10 along c, with a mean of 7.37. Of the 4.88 that the ions add to the mean, 1.18 comes from the vibration at 94 cm⁻¹ (kinetic energy 51% Ba, 29% O and 20% Si), 1.11 from that at 112 cm⁻¹ (49% Ba, 31% O and 20% Si) and 0.52 from that at 136 cm⁻¹ (56% O, 32% Ba and 11% Si). The polar vibrations' mean frequency, weighted by what each adds and taken over inverse squares, is 131 cm⁻¹.", "Optical vibrations at Γ, without the longitudinal shift, run from 54 to 1211 cm⁻¹, and number 93. The lowest one's kinetic energy is 69% O and 27% Si, and the highest one's 62% O and 38% Si. With the field that a long polar wave brings, the highest frequency in any direction is 1212 cm⁻¹."]}, "run_times": {"this_calculation": ["Our DFT code, r²SCAN0 DFPT Γ-point phonons with their ground state (32 atoms, 8 k-points): 29 min on 16 vCPUs (AMD EPYC).", "Our DFT code, r²SCAN DFPT Γ-point phonons with their ground state, 2 runs (32 atoms): 57 s (8 k-points) and 70 s (24 k-points) on 16 vCPUs (AMD EPYC).", "Our DFT code, r²SCAN0 single point (32 atoms, 6 k-points): 11 s on 16 vCPUs (AMD EPYC).", "Our DFT code, r²SCAN0 DFPT permittivity and Born charges with their ground state (32 atoms, 6 k-points): 11 min on 16 vCPUs (AMD EPYC).", "Together these used 11 vCPU-hours."]}}